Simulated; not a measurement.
{"material": "amorphous As₂₄Ga₁₄Sb₁₄Se₄₈", "nominal_atomic_percent": {"As": 24.0, "Ga": 14.0, "Sb": 14.0, "Se": 48.0}, "how_its_cells_were_made": "A learned potential (a NEP) cooled 6 melts of about 100 atoms (starting temperature 1200 K) at 0.7 K/ps, under 0.3 GPa, and another, PET-MAD, annealed them. VASP, in r²SCAN+rVV10 without spin, then relaxed each glass's atoms and volume at 0 K. The melts were cooled under a load, which was chosen to bring six trial glasses near their measured densities. So fast a quench leaves more disorder than a real glass has, and the composition may really crystallise or unmix.", "cells": 6, "density": {"method": "The volume that VASP's r²SCAN+rVV10 gave after the learned potential's quench.", "known_error": "It was about 4% under the measured density in 32 chalcogenide glasses and films.", "g_per_cm3": 4.88}, "thermal_conductivity": {"method": "Calculated by the harmonic theory of Allen and Feldman, in r²SCAN+rVV10 without spin, by our plane-wave PAW DFT code. That relaxed each cell's atoms again at its volume, to 0.003 eV/Å, and found its force constants by perturbation theory, at 420 eV and Γ. They were interpolated to 4×4×4 wavevectors, with the long-ranged forces of the Born charges. Those forces are left out in cells 1, 3 and 4, and the levels there are smeared by 0.05 eV. A mode's diffusivity sums its couplings to the others by the heat flux, and we gave that sum's delta function a Gaussian's standard deviation of 0.39 to 0.41 meV, which is four spacings of the lower half of the modes. The modes have Bose–Einstein statistics, and the structure is frozen at every temperature. Anharmonicity, the long free paths of sound waves, any electrons' heat and a film's interfaces are left out.", "known_error": "It usually reads low, and it failed its check on changes. For about 35 chalcogenide glasses and films at room temperature, it gave a median of about 0.75 of the measured value, and 0.6 to 1.15 for eight in ten. Most bulk selenides read about 0.7, as did Ge₂Sb₂Te₅, the best-measured film, while one laboratory's films and two Te-rich glasses mostly read high. It followed the changes among bulk Ge–Ga–Se glasses, but among like tellurides it did worse than assuming none. Other temperatures are unchecked, and many such glasses soften or crystallise below 600 K.", "numerical_tests": "In tests on about ten chalcogenide cells, another k-point moved the value at 300 K by up to 4%, and the recommended 500 eV by about 1% at most. Leaving out the Born charges' forces lowered it by 2 to 6%. VASP's force constants, with our own sum, gave 7% more in one cell. Twice the atoms moved GeSe₂'s by −1 ± 3%.", "cautions": ["Some of these results are doubtful; see the notes after them."], "at_300_k_w_per_m_k": 0.168, "its_standard_error_over_the_cells": 0.004, "by_cell_at_300_k_w_per_m_k": {"1": 0.172, "2": 0.176, "3": 0.163, "4": 0.162, "5": 0.154, "6": 0.18}, "thermal_diffusivity_at_300_k_mm2_per_s": 0.12, "by_temperature_w_per_m_k": {"100 K": 0.15, "150 K": 0.16, "200 K": 0.164, "250 K": 0.167, "300 K": 0.168, "400 K": 0.169, "500 K": 0.17, "600 K": 0.17}, "notes_on_the_results": {"cautions": ["In cell 1, some interpolated modes away from Γ are imaginary, and are left out.", "Cell 4: Its response to a field was very uneven, or off by over 10% by the program's estimate, so it was run again without the field."]}}, "minimum_thermal_conductivity": {"method": "Cahill and Pohl's formula, for comparison, with the speeds of sound from Voigt's averages of VASP's r²SCAN+rVV10 elastic constants. For those a learned potential proposed how the ions follow a strain.", "known_error": "It reads high. For about 35 chalcogenides, the value at 300 K was a median 1.3 times the measured one, and 1.1 to 2.1 for eight in ten. Such cells' Young's moduli average about 14% under the measured ones, so the speeds are probably a little low.", "longitudinal_and_transverse_speeds_km_per_s": [2.55, 1.39], "at_300_k_w_per_m_k": 0.31, "at_high_temperature_w_per_m_k": 0.32}, "thermodynamics": {"method": "Our harmonic sums over the same r²SCAN+rVV10 modes of our DFT code, at constant volume.", "known_error": "They weren't checked against measurements. They leave out anharmonicity, expansion, the glass transition and the configurational entropy.", "heat_capacity_j_per_g_k": {"100 K": 0.212, "150 K": 0.253, "200 K": 0.272, "250 K": 0.282, "300 K": 0.287, "400 K": 0.293, "500 K": 0.296, "600 K": 0.298}, "vibrational_entropy_at_300_k_j_per_k_and_mole_of_atoms": 40.8, "zero_point_energy_mev_per_atom": 26.0}, "vibrations": {"method": "Our sums over the same harmonic r²SCAN+rVV10 modes and Allen–Feldman diffusivities of our DFT code, with the cells pooled. A participation ratio is 1 where all atoms share a mode's energy equally.", "known_error": "They weren't checked against measurements. In four cells of various glasses, VASP's wavenumbers agreed within about 5 cm⁻¹ (root mean square). So small a cell describes the lowest band poorly, and overstates a localised mode's participation ratio.", "columns": ["per cent of the modes", "their mean diffusivity in mm²/s", "per cent of the conductivity at 300 K", "their mean participation ratio at Γ", "per cent of the infrared intensity at Γ, by the Born charges of cells 2, 5 and 6"], "by_wavenumber_per_cm": {"0 to 20": [1.7, 0.621, 9.2, 0.35, 0.1], "20 to 40": [7.3, 0.338, 21.8, 0.45, 1.9], "40 to 60": [10.3, 0.219, 19.8, 0.46, 3.2], "60 to 80": [11.4, 0.167, 16.5, 0.47, 4.7], "80 to 100": [10.8, 0.136, 12.7, 0.45, 4.0], "100 to 120": [8.0, 0.098, 6.8, 0.39, 4.6], "120 to 140": [4.7, 0.054, 2.1, 0.23, 4.3], "140 to 160": [3.2, 0.023, 0.6, 0.1, 6.2], "160 to 180": [4.8, 0.033, 1.3, 0.15, 9.9], "180 to 200": [7.5, 0.036, 2.2, 0.2, 12.3], "200 to 220": [8.2, 0.037, 2.5, 0.21, 13.7], "220 to 240": [8.0, 0.033, 2.1, 0.19, 13.2], "240 to 260": [7.4, 0.028, 1.6, 0.15, 11.5], "260 to 280": [4.7, 0.017, 0.6, 0.09, 6.4], "280 to 300": [1.8, 0.008, 0.1, 0.05, 3.8], "300 to 320": [0.1, 0.0, 0.0, 0.03, 0.2]}}, "dielectric_response": {"method": "Perturbation theory in r²SCAN+rVV10 by our DFT code, on one shifted k-point, with the ions' part from the harmonic modes at Γ. One soft mode can dominate that part in a cell, so these are medians over cells 2, 5 and 6.", "known_error": "These weren't checked against measurements, and defect levels in a quenched cell's gap can inflate them. In 99 chalcogenide cells the electronic constant was a median 6% above that of a method in VASP, and the static one 9%. In cells 2, 5 and 6, the program warned that the k-points may be too few for this response.", "electronic_dielectric_constant": 9.67, "static_dielectric_constant": 16.7, "mean_born_charges_e": {"As": 0.54, "Ga": 2.57, "Sb": 2.65, "Se": -1.77}}, "run_times": ["r²SCAN+rVV10 relaxation, perturbation theory and Allen–Feldman sums in our DFT code, 3 runs (100 atoms): 3,202 to 3,526 s each on 16 vCPUs (AMD EPYC).", "r²SCAN+rVV10 relaxation, perturbation theory with a field and Allen–Feldman sums in our DFT code, 4 runs (100 atoms): 3,554 to 4,096 s each on 16 vCPUs (AMD EPYC)."]}